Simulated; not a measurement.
{"film": "amorphous InGaZnO₄ (cooled at 270 K/ps)", "defect": "an added H₂ molecule", "series": "H₂ molecules in amorphous InGaZnO₄ (cooled at 270 K/ps), from site to site", "method": "Plane-wave PAW DFT in our DFT code, at the one k-point (¼, ¼, ¼) and at the film's own fixed lattice. r²SCAN found the structures, with the middle of a smooth cutoff at 330 eV in the searches and then at 540 eV. HSE06, DD-PBE0 and HISS are single points at those structures, at 510 eV. DD-PBE0 has 1/ε∞ = 0.279 of exact exchange, by the film's calculated ε∞, and HISS is a double range-separated hybrid. An even number of electrons was relaxed without spin, and then tested for a lower magnetic state in r²SCAN, but in the hybrids only at saddles with a narrow gap. \"HSE06, relaxed\" is no single point, but has each structure converged again in HSE06. At each charge DFT relaxed starting structures about the site, and for a full shell that stayed there a learned potential proposed more. The lowest form at the site was taken, which needn't be the lowest in the cell. Where hops were searched, it then settled, step by step, into any lower minimum that it reaches with its electrons kept, either over less than 0.2 eV or, if that minimum is no hop away, by a way no higher than its lowest hop. Values are for the settled form unless they say otherwise. Only intact H₂ was searched, and a split pair may lie lower. Its turning is treated as a harmonic vibration, which is crude in a wide void. A formation energy has the Fermi level at the conduction edge, counts O from ½O₂ and H from ½H₂ at rest, and has Kumagai and Oba's correction for a charge's images. A level (q/q′) is the Fermi level at which those charges tie. Levels are counted from the same method's conduction edge in the perfect cell, with its atoms at rest, so a negative one is in the gap and a positive one in the band. That edge is at Γ, from a 2×2×2 mesh. Electrons that spread over more than a quarter of the atoms are the band's, and give no value. Atoms' shares and charges, lengths and harmonic wavenumbers are r²SCAN's. A free energy adds the ideal gas and three modes for each atom that comes or goes, and no other change in the film's vibrations or edges. To see whether the glass itself had relaxed, each full shell's form was undone, with any missing O put back in the best of up to 25 holes. A form one hop away wasn't, and may include such a gain. It's the end of one of the lowest few hops, and others may end lower. In, Ga and Zn count as bonded to O within 2.65, 2.35 and 2.5 Å, and to H within 2.45, 2.2 and 2.25. A bond to O is broken or made if it passes that by 0.15 Å on both sides. Coordinates are in Å from the O, the vacant site, the H or the middle of two H.", "film's_making": "The film is modelled by 8 cubic, periodic and stoichiometric cells of 168 atoms, with no surface and no hydrogen of their own. A learned potential cooled each from a melt, at 270 K/ps from 1,900 to 700 K, at no pressure. r²SCAN relaxed the cells to zero pressure, though a cube keeps a shear stress of about 1 GPa, and aged them: it put a vacancy (neutral, and +2) or a proton at each O, or a hydride beside each metal atom, relaxed, undid that and relaxed again, and kept any form that was over 0.04 eV lower with no O–O or metal–metal bond. A wider search can still find lower ones. A sputtered or ALD film isn't made so, and its structure may differ.", "known_errors": "At 34 sites r²SCAN's search was repeated with twice the effort and another seed. Of their 60 forms, 49 kept their energy within 0.05 eV. Seven came out lower, by up to 0.4 eV (about 30% of r²SCAN's gap), and four higher, by up to 0.75. Forms in five compositions were relaxed again in cells eight times as large, in r²SCAN at the lower cutoff and with no new search. Some bare vacancies then gave their electrons to the band, and fell by 0.4 to 1.5 eV (30% of r²SCAN's gap or more), so the small cell can hold forms that a film wouldn't. They were all three neutral ones whose filled level lay within 0.3 eV of the conduction edge, three of 13 from there to 0.7, and seven of nine at +1 within 0.6, but none of 13 deeper forms. With electrons kept at the defect, 39 levels moved by 0.05 eV (root mean square; 4% of that gap), and 81 formation energies by 0.06, but 20 others, in which more than five atoms move over 0.5 Å, by 0.18 (15%). At the same structures, 16 r²SCAN levels differed in VASP by 0.04 eV, and 40 formation energies by 0.07 (root mean squares; 3 and 5% of the gap). From each method's conduction edge, 29 levels lay on average 0.57 eV higher in r²SCAN than in the RPA with G₀W₀'s edge, and 0.40 higher in HSE06 (19 and 14% of G₀W₀'s gap). DD-PBE0's and HISS's differed from the RPA's by 2 and 5% of it (root mean squares), though their gaps are 17% wider.", "lab_check": "We found no measured energy of H₂ in such a film, so that is unchecked. In crystalline ZnO, r²SCAN's harmonic H–H stretch was 1.4% under the one that measured lines imply.", "cell": {"atoms": "In24 Ga24 Zn24 O96", "side_Å": 13.05, "film's_density_g/cm³": 5.75}, "site": "cell 2, site 110, an O that was chosen beside its cell's widest void", "cell's_gap_eV": {"r²SCAN": 1.41, "HSE06": 2.52, "DD-PBE0": 3.5, "HISS": 3.42, "HSE06, relaxed": 2.54}, "charges": [{"charge": "0", "starting_structures": "33, of which 2 went to another place or bonding", "hydrogen_is": "H₂", "hydrogen": [{"nearest_O_Å": 2.45, "other_H_Å": 0.756, "Bader_charge_e": -0.01}, {"nearest_O_Å": 2.226, "other_H_Å": 0.756, "Bader_charge_e": 0.01}], "from_the_chosen_site_Å": 2.49, "film's_change": {"furthest_move": "O by 0.44 Å"}, "atoms_within_3.5_Å_xyz": "H -0.16 0.09 -0.33; H 0.16 -0.09 0.33; In 1.28 2.14 -0.18; O 1.33 -0.76 2.10; O -1.35 -1.10 -2.11; O -0.72 2.62 -1.13; O 1.87 1.47 -2.04; Zn 0.77 0.88 2.95; O -2.28 1.93 1.33; O 1.06 2.53 1.86; O -0.30 -3.31 -0.25; In 3.16 -0.72 1.05; O 3.03 -1.15 -1.05; O 3.14 1.25 0.45; O -1.50 -2.20 2.17; Zn -0.96 0.42 -3.30", "H's_wavenumbers_cm⁻¹": [4177, 654, 474, 392, 358, 218], "formation_energy_eV": {"r²SCAN": -0.07, "HSE06": 0.05, "DD-PBE0": 0.05, "HISS": 0.06, "HSE06, relaxed": 0.05}, "to_add_for_a_free_energy_eV": {"for its H, against 0.05 bar of H₂": {"100 °C": 0.58, "250 °C": 0.79, "400 °C": 0.99}}}], "note_on_the_runs": "A run of rough relaxations has up to four, with the time of all and the steps of the longest.", "run_times": ["rough r²SCAN relaxations of a search, in our DFT code, 11 runs (168 to 170 atoms): 31 to 522 s each on 8 vCPUs (AMD EPYC).", "relaxations with a learned potential, and not DFT (170 atoms): 3 s on one shared H100.", "r²SCAN relaxation and single point, in our DFT code, 3 runs (168 to 170 atoms): 167 to 302 s each on 8 vCPUs (AMD EPYC).", "single points in HSE06, DD-PBE0, HISS, with the search for lower states, in our DFT code, 2 runs (168 to 170 atoms): 40 s each on one H200.", "HSE06 relaxation and single point, in our DFT code, 2 runs (168 to 170 atoms): 22 to 27 s each on one H200.", "r²SCAN force constants by finite differences, in our DFT code (170 atoms): 401 s on 8 vCPUs (AMD EPYC).", "the molecule H₂ in each method, in our DFT code (2 atoms): 52 s on one H200.", "single points in r²SCAN, HSE06, DD-PBE0, HISS, with the search for lower states, in our DFT code (168 atoms): 123 s on one H200.", "single points in HSE06, with the search for lower states, in our DFT code (168 atoms): 35 s on one H200."]}